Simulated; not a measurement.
{"formula": "LaYAg4", "space_group": "Cmmm", "property": "plasma frequency and Fermi velocity", "method": {"name": "r²SCAN", "program": "The DFT code and BoltzTraP2 26.3.1", "known_error": "In our tests on 28 metals, its plasma frequencies missed the measured ones by 13% in the median and were mostly too high, most of all in the magnets Fe and FeSn, at 1.7 and 2.6 times the measured."}, "notes": ["BoltzTraP2 interpolated the bands from 682 irreducible k-points. The sums over the Fermi surface are at 300 K, without spin–orbit coupling. The plasma frequency is Drude's, unscreened. All electrons are taken to have one mean free path λ, which isn't calculated. Correlations that make electrons heavier are left out."], "structure": {"cell": {"a": 5.386, "b": 9.45, "c": 5.367}, "sites": [["La", "2a", 0, 0, 0], ["Y", "2c", 0.5, 0, 0.5], ["Ag", "4i", 0, 0.3304, 0], ["Ag", "4j", 0, 0.1791, 0.5]], "relaxed_in": "r²SCAN", "starting_structure": "a calculated one from the Alexandria database"}, "values": {"plasma_frequency_eV": 3.82, "rms_fermi_velocity_1e5_m_per_s": 5.37, "resistivity_times_mean_free_path_1e-16_ohm_m2": 19.3, "lowest_plasma_frequency_eV": 3.55, "highest_plasma_frequency_eV": 4.16, "resistivity_times_mean_free_path_along_best_axis_1e-16_ohm_m2": 17.3, "resistivity_times_mean_free_path_along_worst_axis_1e-16_ohm_m2": 20.5}, "ground_state": {"method": "r²SCAN", "program": "dft", "energy_above_hull_meV_per_atom": 52, "magnetic_order": "none"}, "notes_on_the_results": {"notes": ["The plasma frequency is 4.16 eV along a, 3.72 along c and 3.55 along b, with a root mean square of 3.82. On their own k-mesh, these sums have 0.44 states per eV and atom at the Fermi level.", "The resistivity times λ is 17.3 × 10⁻¹⁶ Ω m² along a, 20.4 along c and 20.5 along b, with a harmonic mean of 19.3."]}, "run_times": {"this_property": ["r²SCAN single point with band energies (6 atoms, 300 k-points, bands at 100 k-points): 17 s on 4 vCPUs (AMD EPYC).", "r²SCAN single point with band energies, 4 runs (6 atoms, 300 k-points): from 11 s (bands at 258 k-points) to 16 s (bands at 320 k-points) on 16 vCPUs (AMD EPYC), summing to 51 s.", "BoltzTraP2, band interpolation and Boltzmann transport, 3 runs (6 atoms, 4 bands): from 5 s (258 irreducible k-points) to 6 s (100 irreducible k-points) on 4 vCPUs (AMD EPYC), summing to 16 s.", "Together these used 16 vCPU-minutes."]}}